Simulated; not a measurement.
{"material": "amorphous As₂₉Sb₂₀Te₅₁", "nominal_atomic_percent": {"As": 29.0, "Sb": 20.0, "Te": 51.0}, "how_its_cells_were_made": "A learned potential (a NEP) cooled 6 melts of about 100 atoms (starting temperature 1200 K) at 0.7 K/ps, under 0.3 GPa, and another, PET-MAD, annealed them. VASP, in r²SCAN+rVV10 without spin, then relaxed each glass's atoms and volume at 0 K. The melts were cooled under a load, which was chosen to bring six trial glasses near their measured densities. So fast a quench leaves more disorder than a real glass has, and the composition may really crystallise or unmix.", "cell": "Number 6 of 6. One cell's values scatter about the glass's.", "atoms_in_the_cell": {"As": 30, "Sb": 20, "Te": 52}, "structure": {"method": "A learned potential's quench, last relaxed in r²SCAN+rVV10 by our DFT code.", "cubic_cell_side_angstrom": 14.914, "positions_angstrom": {"As": [[4.46, 2.9, 9.53], [14.75, 10.74, 8.33], [5.76, 3.94, 11.35], [3.68, 7.39, 2.36], [13.73, 11.58, 6.22], [12.22, 6.07, 9.42], [0.62, 6.71, 7.82], [5.53, 8.46, 7.71], [12.55, 9.61, 11.35], [5.35, 2.9, 5.32], [2.32, 5.54, 1.38], [5.96, 6.33, 2.32], [11.54, 2.92, 10.75], [7.75, 9.57, 7.89], [5.24, 14.28, 10.37], [12.95, 9.17, 8.93], [8.98, 7.52, 1.06], [6.43, 10.82, 1.08], [10.0, 10.66, 5.28], [3.51, 6.91, 4.81], [8.61, 5.95, 8.27], [7.69, 14.58, 0.59], [5.68, 5.7, 4.72], [8.26, 12.2, 14.88], [7.64, 11.03, 5.9], [5.66, 8.09, 5.25], [6.62, 12.45, 13.08], [6.25, 6.47, 9.01], [13.04, 3.76, 8.93], [14.33, 7.32, 9.89]], "Sb": [[2.56, 12.91, 1.29], [5.49, 4.28, 0.64], [11.77, 0.2, 6.67], [0.04, 4.0, 12.98], [3.99, 10.83, 4.49], [6.26, 1.14, 8.55], [12.22, 13.6, 10.76], [12.92, 9.55, 4.58], [3.17, 7.14, 13.38], [14.75, 10.2, 14.7], [0.96, 0.45, 5.76], [0.72, 2.05, 9.37], [1.23, 14.8, 13.03], [0.68, 1.91, 1.9], [8.21, 1.2, 13.23], [3.44, 10.68, 11.65], [9.66, 12.41, 3.26], [8.99, 6.0, 12.4], [14.73, 6.54, 1.64], [13.22, 4.21, 4.75]], "Te": [[11.22, 13.62, 13.38], [1.53, 4.58, 10.69], [7.82, 3.2, 6.24], [9.15, 7.81, 6.48], [7.96, 13.75, 11.26], [11.75, 10.32, 0.53], [8.95, 14.68, 4.94], [8.03, 9.44, 2.64], [4.48, 4.9, 7.83], [10.75, 5.59, 4.16], [11.9, 5.36, 12.02], [14.26, 14.53, 8.04], [8.29, 3.59, 10.67], [8.03, 13.27, 7.19], [10.46, 0.41, 9.3], [13.57, 1.62, 11.94], [4.67, 0.52, 6.31], [13.65, 0.91, 4.08], [5.16, 11.83, 9.03], [10.51, 11.32, 11.19], [11.38, 7.71, 2.22], [14.85, 13.67, 0.51], [8.23, 3.72, 0.22], [5.95, 6.75, 13.87], [2.42, 14.72, 10.03], [13.38, 6.74, 6.3], [5.62, 12.61, 2.88], [3.01, 9.8, 14.4], [14.4, 7.48, 13.91], [3.09, 8.0, 10.72], [1.42, 11.93, 3.97], [11.41, 3.26, 6.9], [13.41, 4.08, 1.34], [14.62, 11.08, 11.98], [12.51, 11.96, 2.85], [3.01, 0.31, 2.87], [2.16, 2.42, 14.13], [9.13, 7.75, 10.22], [11.71, 1.32, 14.48], [5.43, 1.63, 12.65], [6.1, 2.02, 2.86], [3.37, 12.24, 6.89], [9.64, 8.74, 13.77], [1.64, 9.09, 7.38], [10.01, 0.31, 1.65], [6.25, 10.14, 11.93], [1.31, 3.1, 6.77], [11.28, 11.99, 7.19], [8.43, 3.58, 3.35], [0.53, 9.29, 3.22], [3.68, 13.58, 13.55], [2.1, 3.91, 3.43]]}}, "density": {"method": "The volume that VASP's r²SCAN+rVV10 gave after the learned potential's quench.", "known_error": "It was about 4% under the measured density in 32 chalcogenide glasses and films.", "g_per_cm3": 5.67}, "thermal_conductivity": {"method": "Calculated by the harmonic theory of Allen and Feldman, in r²SCAN+rVV10 without spin, by our plane-wave PAW DFT code. That relaxed the cell's atoms again at its volume, to 0.003 eV/Å, and found its force constants by perturbation theory, at 300 eV and Γ. They were interpolated to 4×4×4 wavevectors. The long-ranged forces of the Born charges are left out in this cell, where the filled and empty levels at that k-point, which may be a defect's, lie within 0.5 eV, and the levels there are smeared by 0.05 eV. A mode's diffusivity sums its couplings to the others by the heat flux, and we gave that sum's delta function a Gaussian's standard deviation of 0.29 meV, which is four spacings of the lower half of the modes. The modes have Bose–Einstein statistics, and the structure is frozen at every temperature. Anharmonicity, the long free paths of sound waves, any electrons' heat and a film's interfaces are left out.", "known_error": "It usually reads low, and it failed its check on changes. For about 35 chalcogenide glasses and films at room temperature, it gave a median of about 0.75 of the measured value, and 0.6 to 1.15 for eight in ten. Most bulk selenides read about 0.7, as did Ge₂Sb₂Te₅, the best-measured film, while one laboratory's films and two Te-rich glasses mostly read high. It followed the changes among bulk Ge–Ga–Se glasses, but among like tellurides it did worse than assuming none. Other temperatures are unchecked, and many such glasses soften or crystallise below 600 K.", "cautions": ["Some of these results are doubtful; see the notes after them."], "at_300_k_w_per_m_k": 0.156, "along_x_y_and_z_at_300_k_w_per_m_k": [0.131, 0.158, 0.179], "by_temperature_w_per_m_k": {"100 K": 0.147, "150 K": 0.153, "200 K": 0.155, "250 K": 0.156, "300 K": 0.156, "400 K": 0.157, "500 K": 0.157, "600 K": 0.157}, "notes_on_the_results": {"cautions": ["In this cell, some interpolated modes away from Γ are imaginary, and are left out."]}}, "run_times": ["r²SCAN+rVV10 relaxation, perturbation theory and Allen–Feldman sums in our DFT code (102 atoms): 2,893 s on 16 vCPUs (AMD EPYC)."]}